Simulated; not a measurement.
{"formula": "C4H8N2O3", "space_group": "P2_1/c", "property": "vacancy", "of": {"defect": "H vacancy", "site": ["H", "4e", 0.2146, 0.7455, 0.5313], "charge": 0}, "method": {"name": "r²SCAN+rVV10 supercell, relaxed in a fixed cell", "program": "dft", "known_error": "In 25 pure metals the vacancy's energy was 0.3 eV from the measured one on average and up to 1.1 eV off, and five vacancies other than O's in compounds with a gap were 0.2 to 1.1 eV too low; no alloy or metallic compound was checked, and of magnetic compounds only two oxides, whose O vacancies were 0.3 and 0.9 eV too high."}, "notes": ["It is in a supercell of 136 atoms that repeats every 9.5 Å.", "In the compound the chemical potential of H is at most its element's, and wherever it is lower, the vacancy costs less by as much.", "Only the neutral defect was calculated, though in a crystal with a gap a charged one may cost less.", "An element's sites are numbered in the order in which the structure lists them.", "The remaining notes are on the crystal's structure and ground state.", "In a crystal of molecules, the gap in r²SCAN+rVV10 was typically 35 to 45% narrower than by G₀W₀ in our tests."], "caution": "The crystal's structure or ground state is in some doubt; see the notes after the results.", "values": {"formation_energy_with_its_atom_put_in_its_element_eV": 1.49, "the_same_with_no_atom_moved_eV": 2.25, "element_as": "H₂ molecules", "change_of_net_moment_muB": 1.0}, "structure": {"cell": {"a": 7.758, "b": 9.462, "c": 7.675, "beta": 104.43}, "sites": [["C", "4e", 0.0144, 0.1692, 0.2617], ["C", "4e", 0.1561, 0.092, 0.4003], ["C", "4e", 0.2639, 0.6576, 0.4652], ["C", "4e", 0.3621, 0.5556, 0.609], ["H", "4e", 0.1101, 0.016, 0.8351], ["H", "4e", 0.1188, 0.097, 0.5284], ["H", "4e", 0.1697, 0.5179, 0.8639], ["H", "4e", 0.2146, 0.7455, 0.5313], ["H", "4e", 0.3124, 0.227, 0.9417], ["H", "4e", 0.3721, 0.1493, 0.3073], ["H", "4e", 0.3596, 0.7012, 0.3958], ["H", "4e", 0.4173, 0.1293, 0.5376], ["O", "4e", 0.0203, 0.2002, 0.7502], ["O", "4e", 0.3277, 0.0743, 0.0885], ["O", "4e", 0.4715, 0.6105, 0.7397], ["N", "4e", 0.1172, 0.5916, 0.337], ["N", "4e", 0.3276, 0.1659, 0.4228]], "relaxed_in": "r²SCAN+rVV10", "starting_structure": "a measured one from the Crystallography Open Database"}, "ground_state": {"method": "r²SCAN+rVV10", "program": "dft", "energy_above_hull_meV_per_atom": 118, "magnetic_order": "none"}, "notes_on_the_results": {"notes": ["Of the sites that DFT relaxed, the cheapest is H4.", "Relaxing moves the nearest atom, C, by 0.04 Å inwards. The distances that shorten by 0.4 Å or more, to under 3.6 Å, are 1 H–O from 3.03 to 2.45 Å, 1 C–H from 4.54 to 3.27 Å, 1 C–H from 4.02 to 3.31 Å, 1 H–N from 4.69 to 3.42 Å, 1 H–H from 3.02 to 2.37 Å, 1 H–O from 4.48 to 3.38 Å and 3 more, which may include new bonds. One further H atom moves by 1.3 Å.", "The crystal's gap in r²SCAN+rVV10 is 4.83 eV, and the vacancy leaves 1.0 electrons in it, about 1.3 eV above the valence band, and 1.0 empty states in it, about 2.9 eV above the valence band.", "A learned potential (PET-OMat) gave DFT its first guesses, and found no other low minimum by pushing the atoms around this vacancy. From the undistorted crystal, DFT reached the same energy. Also relaxed: H7, at the same energy (its largest move is H's 0.55 Å and its highest filled level lies about 1.3 eV above the valence band); H2, 0.52 eV higher (its largest move is C's 0.24 Å); H6, 1.11 eV higher (its largest move is H's 0.81 Å); H8, 1.20 eV higher; H1, 1.44 eV higher. H3 and H5 don't count, since on relaxing a neighbour moves into the vacancy.", "The remaining notes are on the crystal's structure and ground state.", "Its volume ends 6% smaller than in the measured structure from which it began. The calculation leaves out thermal and zero-point expansion.", "Another structure of this formula, a measured one (COD 2215317) in space group P2_1, made of separate C₄H₈O₃N₂ molecules whose atoms are bonded differently, lies 24 meV per atom below the crystal."]}, "run_times": {"this_property": ["The learned potential PET-OMat, relaxations of a supercell with a vacancy (135 atoms, 8 defect positions): 14 min on 16 vCPUs (AMD EPYC).", "r²SCAN+rVV10 relaxation in a fixed cell, 31 runs (4 k-points): from 2.8 min (136 atoms, 6 steps) to 21 min (135 atoms, 17 steps) on 16 vCPUs, summing to 4.8 h.", "r²SCAN+rVV10 single point, 43 runs: from 8 s (68 atoms, 8 k-points) to 2.4 min (135 atoms, 18 k-points, spin-polarised) on 16 vCPUs, summing to 52 min.", "Together these used 94 vCPU-hours.", "Its runs, timed or not, include those on the perfect crystal, but not any shared ones behind its element's energy."]}}